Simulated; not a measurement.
{"formula": "Al9CrO12(BO3)2", "space_group": "P1", "property": "effective masses", "method": {"name": "r²SCAN+U without spin–orbit coupling or phonons, as the bare bands' conductivity masses, averaged over each edge's carriers at 300 K", "program": "The DFT code and BoltzTraP2 26.3.1"}, "notes": ["A carrier's mass is the harmonic mean over directions.", "The distance to the next band is the least at one k-point, among the states within 0.1 eV of the edge.", "A density-of-states mass is that of one band with both spins which would hold as many carriers.", "The moments are held in their order, which a real crystal may have lost at 300 K. Another order, even of nearly the same energy, can halve or double a heavy mass.", "Values are capped at 50 mₑ. A heavier mass is only rough, and the interpolation's noise can make it far too light.", "These masses can depend strongly on the U, and with the same U two codes differed by a quarter in one of our tests. Real carriers in such a crystal may hop as small polarons, which are left out.", "Coordinates of k are in the reciprocal axes of the conventional cell.", "The remaining notes are on the crystal's structure and ground state.", "In our tests on oxides, the gap in r²SCAN with a U missed measured ones by 0.5 eV on average, and was about as often too wide as too narrow.", "r²SCAN+U can choose the wrong magnetic order, or give one to a crystal that really has none."], "caution": "Some of these results are doubtful; see the notes after them.", "values": {"electron_mass_mₑ": 20, "electron_masses_by_direction_mₑ": {"at 4° from a": 9.9, "at 5° from b": 22, "at 4° from the normal to the ab plane": "over 50"}, "electron_density_of_states_mass_mₑ": 7.3, "effective_density_of_conduction_states_at_300_K_per_cm3": 5e+20, "conduction_bottom_at": "zone-boundary point k = (0, 0.5, −0.5)", "distance_to_the_next_conduction_band_of_its_spin_eV": 0.15, "distance_to_the_conduction_bottom_of_the_other_spin_eV": 0.41, "hole_mass_mₑ": 13, "hole_masses_by_direction_mₑ": {"at 12° from [101]": 5.8, "at 9° from [10−1]": 18, "along b": "over 50"}, "hole_density_of_states_mass_mₑ": 7.3, "effective_density_of_valence_states_at_300_K_per_cm3": 5e+20, "valence_top_at": "zone-boundary point k = (0, 0, 0.5)", "distance_to_the_next_valence_band_of_its_spin_eV": 0.1, "distance_to_the_valence_top_of_the_other_spin_eV": 1.24}, "structure": {"cell": {"a": 5.722, "b": 7.715, "c": 8.049, "alpha": 90.11, "beta": 110.69, "gamma": 90.12}, "sites": [["Al", "1a", 0, 0, 0], ["Al", "1a", 0.0391, 0.3507, 0.0849], ["Al", "1a", 0.1074, 0.1831, 0.7199], ["Al", "1a", 0.1812, -0.0037, 0.3721], ["Al", "1a", 0.2913, 0.5009, 0.6008], ["Al", "1a", 0.3728, 0.6835, 0.2575], ["Al", "1a", 0.4436, 0.8495, 0.8956], ["Al", "1a", 0.4829, 0.5019, 0.9784], ["Al", "1a", 0.8755, 0.6831, 0.2549], ["Cr", "1a", 0.6043, 0.185, 0.7192], ["B", "1a", 0.7256, 0.9594, 0.4553], ["B", "1a", 0.7537, 0.4642, 0.518], ["O", "1a", 0.0746, 0.8169, 0.1517], ["O", "1a", 0.093, 0.1468, 0.1933], ["O", "1a", 0.1915, 0.9834, 0.8703], ["O", "1a", 0.192, 0.6108, 0.3965], ["O", "1a", 0.2718, 0.1091, 0.5745], ["O", "1a", 0.293, 0.4842, 0.1098], ["O", "1a", 0.3846, 0.6472, 0.7839], ["O", "1a", 0.3991, 0.3193, 0.8266], ["O", "1a", 0.4828, 0.8976, 0.3929], ["O", "1a", 0.5483, 0.7455, 0.1052], ["O", "1a", 0.5729, 0.404, 0.5813], ["O", "1a", 0.6797, 0.9769, 0.8738], ["O", "1a", 0.6931, 0.591, 0.3936], ["O", "1a", 0.7946, 0.0866, 0.5797], ["O", "1a", 0.8058, 0.4834, 0.1051], ["O", "1a", 0.8991, 0.8954, 0.3879], ["O", "1a", 0.9439, 0.2473, 0.8753], ["O", "1a", 0.9935, 0.3991, 0.5836]], "relaxed_in": "r²SCAN+U (U = 1 eV on Cr)", "starting_structure": "a calculated one from the Materials Project"}, "ground_state": {"method": "r²SCAN+U", "program": "dft", "energy_above_hull_meV_per_atom": 7, "magnetic_order": "ferromagnetic", "kind_of_order_is_decided_in_this_method": false}, "notes_on_the_results": {"notes": ["Electrons, whose edge lies at the zone-boundary point k = (0, 0.5, −0.5): 9.88 mₑ at 4° from a, 22.5 at 5° from b and 210 at 4° from the normal to the ab plane, with a harmonic mean of 19.9. Their density-of-states mass, that of one band with both spins which would hold as many carriers as all their valleys do, is 7.34 mₑ. At the edge's own wavevector, the next band of its spin lies 0.50 eV higher. Among the states within 0.1 eV of the edge, that vertical distance falls to about 0.15 eV. The other spin's edge lies about 0.41 eV higher.", "The valence band comes within 0.02 eV of its top at the zone-boundary point k = (0, 0.5, −0.5) too.", "Holes, whose edge lies at the zone-boundary point k = (0, 0, 0.5): 5.82 mₑ at 12° from [101], 18.2 at 9° from [10−1] and 1400 along b, with a harmonic mean of 13.2. Their band comes within 0.02 eV of that edge at the zone-boundary point k = (0, 0.5, −0.5), where the gap counts as direct. Their density-of-states mass, that of one band with both spins which would hold as many carriers as all their valleys do, is 7.31 mₑ. At the edge's own wavevector, the next band of its spin lies 0.17 eV lower. Among the states within 0.1 eV of the edge, that vertical distance falls to about 0.10 eV. The other spin's edge lies about 1.24 eV lower.", "The remaining notes are on the crystal's structure and ground state.", "The magnetic order is undecided, since the lowest states are too close to rank with confidence.", "The gap depends on the order: in r²SCAN+U and on the same k-points, another state, with opposed spins and no net moment, has a gap that is 0.10 eV wider."], "on_the_method": {"known_error": "We have no test on magnets or on bands as narrow as its electrons' and holes', whose masses depend strongly on the functional and the U, and whose real carriers often hop as small polarons."}}, "run_times": {"this_property": ["r²SCAN+U single point with band energies, 4 runs (30 atoms, 150 k-points, spin-polarised): from 86 s (bands at 88 k-points) to 2.4 min (bands at 320 k-points) on 16 vCPUs (AMD EPYC), summing to 8.4 min.", "BoltzTraP2, band interpolation and Boltzmann transport (30 atoms, 7 bands, 341 irreducible k-points): 5 s on 4 vCPUs (AMD EPYC).", "Together these used 2.3 vCPU-hours."]}}